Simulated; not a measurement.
{"formula": "NaGeNbO5", "space_group": "P2_1/c", "property": "electronic permittivity and Born charges", "method": {"name": "HSE06 perturbation theory, with the ions held, on the structure from r²SCAN", "program": "dft", "known_error": "In our tests of HSE06 on 19 crystals without moments, the electronic permittivity was typically 2% from the measured one, and at worst 35% too low."}, "notes": ["The indices and the reflectance, at normal incidence, hold well below the gap and above the vibrations, and the polarisability is by Clausius and Mossotti's relation. A single permittivity is a mean over directions, and the single index and the reflectance follow from the mean electronic permittivity. The principal indices are listed lowest first, and the birefringence is their spread.", "Tensors have x along a and y in the plane of a and b, and a Born tensor is that of the atom at its site's listed position, with a row for each direction of the field. An element's sites are numbered in the structure's order.", "The structure's stability wasn't tested in HSE06.", "The remaining notes are on the crystal's structure and ground state.", "In a wide-gap oxide of Ti, V, Nb, Ta, Mo or W, the gap in r²SCAN is typically 0 to 15% below the measured edge of absorption, by our tests."], "values": {"electronic_permittivity": 3.56, "refractive_index": 1.89, "principal_refractive_indices": [1.849, 1.869, 1.943], "birefringence": 0.093, "reflectance_below_the_gap": 0.094, "electronic_polarisability_Å3_per_formula_unit": 11.3, "electronic_permittivity_tensor": [[3.42, 0, -0.03], [0, 3.49, 0], [-0.03, 0, 3.77]], "born_charges_e": [{"site": "Na", "mean": 1.15, "tensor": [[1.23, 0.03, 0.03], [-0.01, 1.17, 0.03], [0.07, -0.08, 1.07]]}, {"site": "Ge", "mean": 3.87, "tensor": [[3.56, 0, 1.09], [-0.02, 4.27, 0.03], [-0.14, 0.18, 3.77]]}, {"site": "Nb", "mean": 6.53, "tensor": [[6.21, 0.86, -0.87], [1.26, 5.9, -0.37], [0.34, 0.07, 7.48]]}, {"site": "O1", "mean": -2.31, "tensor": [[-3.29, 0.94, -1.0], [1.16, -1.9, 0.49], [-0.96, 0.45, -1.75]]}, {"site": "O2", "mean": -2.14, "tensor": [[-1.49, 0.27, 0.17], [0.05, -3.12, -0.85], [0.11, -1.0, -1.82]]}, {"site": "O3", "mean": -2.51, "tensor": [[-1.68, 0.09, 1.6], [0.04, -1.25, -0.14], [1.53, -0.23, -4.58]]}, {"site": "O4", "mean": -2.19, "tensor": [[-1.52, -0.4, 0.23], [-0.26, -2.97, 1.2], [0.25, 1.27, -2.09]]}, {"site": "O5", "mean": -2.39, "tensor": [[-3.01, -1.04, -1.25], [-1.27, -2.09, -0.77], [-1.2, -0.69, -2.07]]}]}, "structure": {"cell": {"a": 6.793, "b": 8.91, "c": 7.529, "beta": 115.27}, "sites": [["Na", "4e", 0.2406, 0.0813, 0.2056], ["Ge", "4e", 0.2458, 0.0634, 0.7478], ["Nb", "4e", 0.2596, 0.7389, 0.9797], ["O", "4e", 0.0459, 0.1805, 0.5816], ["O", "4e", 0.1517, 0.5494, 0.3862], ["O", "4e", 0.2533, 0.6784, 0.7475], ["O", "4e", 0.3619, 0.5467, 0.125], ["O", "4e", 0.4367, 0.189, 0.9094]], "relaxed_in": "r²SCAN", "starting_structure": "a measured one from the Crystallography Open Database"}, "ground_state": {"method": "r²SCAN", "program": "dft", "energy_above_hull_meV_per_atom": 0, "magnetic_order": "none"}, "run_times": {"this_property": ["HSE06 single point (32 atoms, 8 k-points): 12 s on 16 vCPUs (AMD EPYC).", "HSE06 DFPT permittivity and Born charges with their ground state (32 atoms, 8 k-points, further k-points of its own for the field's response): 4.4 min on 16 vCPUs (Intel Xeon).", "Together these used 74 vCPU-minutes."]}}